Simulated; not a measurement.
{"formula": "Rb2Pd3S4", "space_group": "Fmmm", "property": "relaxed structure and formation energy", "method": {"name": "r²SCAN", "program": "dft", "known_error": "On compounds other than oxides and halides in our tests, it missed measured formation enthalpies by 0.06 eV per atom and volumes by 1.6% on average. Its competing phases and elements may have used one too. Put on one zero, their energies agreed within 0.13 meV per atom in nine of ten, but about one magnetic run in fifty ended in another state."}, "notes": ["A learned potential took the relaxation's first steps, and DFT finished it. No distortion of lower symmetry was looked for, except any that an order of spins or orbitals brings, so the crystal may be unstable against one.", "The hull is built from a list of measured and predicted phases of these elements, in the same method. Most of those were relaxed by a learned potential and then loosely by DFT, which in a few left the potential's cell as it was.", "In our tests the cohesive energies of 22 transition metals missed by 0.4 eV per atom on average, and a compound carries its elements' errors in proportion.", "A label such as Pd1 counts that element's sites, in the structure's order.", "The gap in r²SCAN is typically 20 to 30% too narrow, by our tests."], "structure": {"cell": {"a": 6.27, "b": 10.602, "c": 13.542}, "sites": [["Rb", "8i", 0, 0, 0.3412], ["Pd", "4a", 0, 0, 0], ["Pd", "8e", 0.25, 0.25, 0], ["S", "16m", 0, 0.168, 0.1135]], "relaxed_in": "r²SCAN", "before_relaxation": {"source": "a calculated one from the Materials Project", "space_group": "Fmmm", "cell": {"a": 6.278, "b": 10.609, "c": 13.499}, "sites": [["Rb", "8i", 0, 0, 0.3416], ["Pd", "4a", 0, 0, 0], ["Pd", "8e", 0.25, 0.25, 0], ["S", "16m", 0, 0.1681, 0.1136]]}}, "values": {"formation_energy_eV_per_atom": -0.862, "energy_above_hull_meV_per_atom": 0, "cohesive_energy_eV_per_atom": 3.71, "band_gap_eV": 1.35, "gap_is_direct": false, "least_direct_gap_eV": 1.46, "density_g_per_cm3": 4.56, "volume_Å3_per_atom": 25.0, "magnetic_order": "none", "dimensions_of_bonding": 3, "is_polar": false, "nearest_neighbours_Å": {"Pd–S": 2.35, "Rb–S": 3.56}, "neighbours": {"Rb": "8 S (2 at 3.56, 2 at 3.57 and 4 at 3.66 Å)", "Pd1": "4 S at 2.35 Å and 4 Pd at 3.08 Å [PdS₄ square, angles 82 to 98°]", "Pd2": "4 S at 2.36 Å and 4 Pd (2 at 3.08 and 2 at 3.13 Å) [PdS₄ square, angles 81 to 99°]", "S": "3 Pd (1 at 2.35 and 2 at 2.36 Å) and 4 Rb (1 at 3.56, 1 at 3.57 and 2 at 3.66 Å)"}, "shortest_distances_of_other_pairs_Å": {"Rb–Pd": 3.76, "Rb–Rb": 3.99}, "lowest_mixture_of_other_formulas": [{"formula": "Rb2PdS2", "space_group": "Immm", "share_of_atoms": 0.556, "formation_energy_eV_per_atom": -1.058, "structure_is_by_analogy": true}, {"formula": "PdS", "space_group": "P4_2/m", "share_of_atoms": 0.444, "formation_energy_eV_per_atom": -0.467, "structure_is_from": "the Materials Project"}], "energy_above_that_mixture_meV_per_atom": -67}, "notes_on_the_results": {"notes": ["Through its 4 S, each Pd shares edges with 4 Pd. That count leaves out Rb.", "The formation energy is relative to bcc Rb, fcc Pd (ferromagnetic in r²SCAN, unlike the real metal; the moments lower that metal by about 10 meV per Pd atom) and orthorhombic S₈.", "Another structure of this formula, one from the Materials Project in space group Fddd, is level with the crystal, and has nearly the same volume.", "The relaxed crystal is itself among the listed phases, one from the Materials Project, and the Materials Project or the COD lists a sample in its space group.", "No moments survive from a start with parallel spins.", "The band gap is indirect, from the zone-boundary point k = (0, 1, 1) to a point near k = (0.42, 0.03, 1). The least direct gap lies at a point near k = (0, 0.71, 1). Here k is in the reciprocal axes of the conventional cell."]}, "run_times": {"relaxation_and_ground_state": ["r²SCAN single point, 2 runs (9 atoms): 10 s (45 k-points, spin-polarised) and 11 s (192 k-points) on 4 vCPUs (Intel Xeon).", "r²SCAN relaxation (9 atoms, 45 k-points, 5 steps): 10 s on 4 vCPUs (AMD EPYC).", "r²SCAN single point with band energies, 2 runs (9 atoms, 45 k-points): 10 s (bands at 38 k-points) and 14 s (bands at 73 k-points) on 4 vCPUs (AMD EPYC).", "Together these used 3.7 vCPU-minutes."]}}